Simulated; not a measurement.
{"formula": "Sn(SO4)2", "space_group": "P2_1/c", "property": "band gap", "method": {"name": "HSE06, without phonons or spin–orbit coupling, but for the values that name the coupling", "program": "dft", "known_error": "In our tests on crystals other than halides to which it gave 4 to 6 eV, HSE06 missed 14 measured band gaps by 0.4 eV on average, nearly always too narrow, and 28 edges of absorption by as much, either way."}, "notes": ["The change that spin–orbit coupling makes to the gap is from HSE06 made self-consistent with it.", "Coordinates of k are in the reciprocal axes of the conventional cell."], "values": {"band_gap_eV": 4.91, "gap_type": "indirect", "valence_top_at": "zone-boundary point k = (0.5, 0.5, 0)", "conduction_bottom_at": "Γ", "least_direct_gap_eV": 4.97, "least_direct_gap_at": "Γ", "band_gap_with_spin_orbit_eV": 4.91, "least_direct_gap_with_spin_orbit_eV": 4.97}, "structure": {"cell": {"a": 5.067, "b": 10.72, "c": 10.722, "beta": 92.04}, "sites": [["Sn", "2a", 0, 0, 0], ["Sn", "2d", 0.5, 0, 0.5], ["S", "4e", 0.0117, 0.1883, 0.4685], ["S", "4e", 0.4847, 0.0398, 0.8031], ["O", "4e", 0.0023, 0.6772, 0.163], ["O", "4e", 0.0626, 0.6867, 0.4813], ["O", "4e", 0.1665, 0.6007, 0.9633], ["O", "4e", 0.204, 0.0237, 0.8422], ["O", "4e", 0.2839, 0.161, 0.5245], ["O", "4e", 0.3442, 0.0305, 0.103], ["O", "4e", 0.4442, 0.6668, 0.7107], ["O", "4e", 0.4972, 0.5365, 0.1864]], "relaxed_in": "r²SCAN", "starting_structure": "a calculated one from the Open Quantum Materials Database"}, "ground_state": {"method": "r²SCAN", "program": "dft", "energy_above_hull_meV_per_atom": 0, "band_gap_eV": 3.74, "band_gap_with_spin_orbit_eV": 3.75, "magnetic_order": "none"}, "run_times": {"this_property": ["HSE06 single point with band energies, 2 runs (44 atoms, 8 k-points): 27 s (bands at 1 k-point) and 46 s (bands at 6 k-points) on 16 vCPUs (AMD EPYC).", "HSE06+SOC single point with band energies (44 atoms, 8 k-points, bands at 1 k-point): 2.0 min on 32 vCPUs (AMD EPYC).", "Together these used 85 vCPU-minutes."]}}